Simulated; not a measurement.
{"formula": "BaCu(SeO3)2", "space_group": "C2/c", "property": "surface energy and band edges", "of": {"face": "(0 1 0)", "termination": "half a plane of O, with half a plane of O at 0.39 Å and 2 O at 1.24 Å beneath it as cut"}, "method": {"name": "r²SCAN on a slab", "program": "dft", "known_error": "Magnets with a gap are untested, and on ten faces of other crystals ionisation energies were on average 0.8 eV too low in r²SCAN and 0.4 eV off in HSE06, and up to 1.7 and 1.1 too low."}, "notes": ["The slab was started in the crystal's magnetic order, and no other was tried at the face.", "The band edges are the crystal's own, and leave out the face's states in the gap.", "The moments are sizes, for each element's outermost atoms, however deep those lie. Each is within a sphere whose radius is about 0.4 of its atom's shortest bond, so a change in that bond at the face changes the value by that alone.", "The cut isn't flat, but goes round some atoms.", "The cut breaks 6.2 Se–O (1.72 to 1.73 Å) and 3.1 Ba–O (2.82 Å) bonds per nm², besides 3.1 Ba–O (3.41 Å) contacts, for the two new faces together.", "The slab's atoms weren't shaken in DFT, so any distortion that orders the orbitals at the face may have been missed. In our tests with a U on six faces whose ions have a choice of orbitals, shaking lowered two surface energies, by 12 and 23%.", "The slab is bare and stoichiometric. A learned potential (PET-OMat) chose its cut and starting positions, from which r²SCAN relaxed it, with its middle held. A reconstruction may have been missed.", "The remaining notes are on the crystal's structure and ground state.", "r²SCAN can choose the wrong magnetic order, or give one to a crystal that really has none."], "caution": "Some of these results are doubtful; see the notes after them.", "structure": {"cell": {"a": 8.15, "b": 5.156, "c": 15.831, "beta": 90.69}, "sites": [["Ba", "4e", 0, 0.0232, 0.25], ["Cu", "4a", 0, 0, 0], ["Se", "8f", 0.1397, 0.4941, 0.4099], ["O", "8f", 0.0253, 0.2875, 0.0794], ["O", "8f", 0.0414, 0.2118, 0.9034], ["O", "8f", 0.1827, 0.4538, 0.3073]], "relaxed_in": "r²SCAN", "starting_structure": "a measured one from the Crystallography Open Database", "slab": {"atoms": 280, "thickness_A": 18.0, "surface_cell": {"a": 15.83, "b": 16.3, "gamma": 89.3}}}, "values": {"surface_energy_J_per_m2": 0.5, "ionisation_energy_eV": 5.51, "electron_affinity_eV": 3.69, "gap_at_face_eV": 1.26, "empty_surface_states_below_conduction_bottom_eV": 0.56, "tensile_surface_stress_averaged_over_directions_N_per_m": -0.4, "outer_atoms_move_out_from_slab_middle_A": {"O": -1.5}, "moment_within_spheres_of_topmost_atoms_μB": {"Cu": 0.63}, "their_moment_within_spheres_in_the_crystal_μB": {"Cu": 0.66}}, "ground_state": {"method": "r²SCAN", "program": "dft", "energy_above_hull_meV_per_atom": 0, "magnetic_order": "antiferromagnetic"}, "notes_on_the_results": {"notes": ["Relaxing forms new Se–O bonds of 1.71 Å in place of severed ones.", "It moves O atoms by up to 2.4 Å, so the values are of a face that has rearranged, and may no longer end as it was cut.", "HSE06 wasn't run on this slab, and so gives no band edges, but it gives the crystal a gap of 4.07 eV.", "The remaining notes are on the crystal's structure and ground state.", "Without a U, the gap in r²SCAN of a compound with moments on an open d shell can be several times too narrow."]}, "run_times": {"this_property": ["The learned potential PET-OMat, first guess at the structure, which DFT may not use (40 atoms): 19 s on 4 vCPUs (Intel Xeon).", "The learned potential PET-OMat, screening and relaxations of candidate slabs, 6 runs: from 7 s (at most 96 atoms) to 12 min (at most 200 atoms, 10 faces) on 16 vCPUs (Intel Xeon), summing to 27 min.", "r²SCAN relaxation in a fixed cell, 5 runs (spin-polarised, cell with vacuum): from 3.3 min (120 atoms, 2 k-points, 5 steps) to 12 min (200 atoms, 2 k-points, 8 steps) on 16 vCPUs (AMD EPYC), summing to 35 min.", "r²SCAN relaxation in a fixed cell (280 atoms, 2 k-points, spin-polarised, cell with vacuum, 7 steps): 8.2 min on 32 vCPUs (AMD EPYC).", "r²SCAN single point, 11 runs (spin-polarised): from 23 s (40 atoms, 24 k-points) to 8.6 min (200 atoms, 4 k-points, cell with vacuum) on 16 vCPUs, summing to 45 min.", "r²SCAN single point (280 atoms, 4 k-points, spin-polarised, cell with vacuum): 15 min on 32 vCPUs (Intel Xeon).", "r²SCAN single point with band energies, 3 runs (spin-polarised): from 25 s (40 atoms, 18 k-points, bands at 1 k-point) to 22 min (200 atoms, 4 k-points, bands at 14 k-points, cell with vacuum) on 16 vCPUs, summing to 41 min.", "r²SCAN single point with band energies (280 atoms, 4 k-points, bands at 14 k-points, spin-polarised, cell with vacuum): 28 min on 32 vCPUs (Intel Xeon).", "HSE06 single point with band energies (40 atoms, 18 k-points, bands at 3 k-points, spin-polarised): 2.0 min on 32 vCPUs (AMD EPYC).", "HSE06 single point, 2 runs (120 atoms, 2 k-points, spin-polarised, cell with vacuum): 4.4 to 6.1 h each on 32 vCPUs (Intel Xeon).", "Together these used 403 vCPU-hours.", "These runs were for 3 cuts of its faces together."]}}